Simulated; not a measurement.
{"formula": "SrAs", "space_group": "P-62m", "property": "dielectric response", "method": {"name": "r²SCAN perturbation theory for the field, and r²SCAN+rVV10 finite displacements for the vibrations, at 0 K", "program": "dft", "known_error": "In our tests against measurements, in r²SCAN, electronic permittivities of main-group and closed-shell compounds were typically 4% too high (65 crystals), and static ones under 20 were 4% off (85, mostly measured at room temperature)."}, "notes": ["In our tests on crystals that have gaps under 1.5 eV and no Pb or Bi, the electronic permittivity was up to 40% off.", "The indices and the reflectance, at normal incidence, hold well below the gap and above the vibrations, and the polarisability is by Clausius and Mossotti's relation. A single permittivity is a mean over directions, and the single index and the reflectance follow from the mean electronic permittivity. The principal indices are listed lowest first, and the birefringence is their spread.", "Tensors have x along a and y in the plane of a and b, and a Born tensor is that of the atom at its site's listed position, with a row for each direction of the field. An element's sites are numbered in the structure's order.", "The listed frequencies are harmonic, at Γ and transverse, with each degenerate set given once. Stability away from Γ wasn't calculated.", "The static permittivity is for a cell that keeps its shape, so it leaves out any part from a piezoelectric strain."], "caution": "Some of these results are doubtful; see the notes after them.", "values": {"static_permittivity": 11.4, "electronic_permittivity": 7.36, "ionic_permittivity": 4.06, "refractive_index": 2.71, "principal_refractive_indices": [2.454, 2.454, 3.168], "birefringence": 0.714, "reflectance_below_the_gap": 0.213, "electronic_polarisability_Å3_per_formula_unit": 9.9, "static_permittivity_tensor": [[9.34, 0, 0], [0, 9.34, 0], [0, 0, 15.6]], "electronic_permittivity_tensor": [[6.02, 0, 0], [0, 6.02, 0], [0, 0, 10.0]], "born_charges_e": [{"site": "Sr1", "mean": 1.92, "tensor": [[2.07, 0, 0], [0, 1.94, 0], [0, 0, 1.76]]}, {"site": "Sr2", "mean": 2.2, "tensor": [[2.04, 0, 0], [0, 2.13, 0], [0, 0, 2.44]]}, {"site": "As1", "mean": -2.05, "tensor": [[-2.05, 0, 0], [0, -2.05, 0], [0, 0, -2.06]]}, {"site": "As2", "mean": -2.07, "tensor": [[-2.04, 0.03, 0], [-0.03, -2.04, 0], [0, 0, -2.12]]}], "infrared_active_frequencies_cm-1": [94, 101, 105, 119, 127, 150, 151, 160, 166], "permittivity_that_each_adds": [0.02, 0.0, 0.03, 0.18, 1.83, 0.06, 0.0, 0.98, 0.96], "other_optical_frequencies_cm-1": [91, 94, 97, 99, 102, 111, 129, 140, 152, 153, 206, 206, 238], "highest_polar_longitudinal_frequency_cm-1": 200}, "structure": {"cell": {"a": 8.268, "c": 6.188}, "sites": [["Sr", "3f", 0.3116, 0, 0], ["Sr", "3g", 0.646, 0, 0.5], ["As", "2e", 0, 0, 0.298], ["As", "4h", "1/3", "2/3", 0.2076]], "relaxed_in": "r²SCAN+rVV10", "starting_structure": "a calculated one from the Materials Project"}, "ground_state": {"method": "r²SCAN+rVV10", "program": "dft", "energy_above_hull_meV_per_atom": 0, "magnetic_order": "none"}, "notes_on_the_results": {"notes": ["The least direct gap is only 1.10 eV in r²SCAN, whose gaps are usually too narrow, so the electronic permittivity and the figures that follow from it may be too large. In our tests r²SCAN's ε∞ was 7% above measurement in GaAs, but 29% in Cu₂O, whose band edge has d states.", "Of the 4.06 that the ions add to the mean permittivity, 1.83 comes from the vibration at 127 cm⁻¹ (kinetic energy 53% As and 47% Sr), 0.98 from that at 160 cm⁻¹ (54% As and 46% Sr) and 0.96 from that at 166 cm⁻¹ (51% Sr and 49% As). The lowest vibration that adds 0.1 or more is at 119 cm⁻¹ (89% Sr and 11% As), and adds 0.18. The polar vibrations' mean frequency, weighted by what each adds and taken over inverse squares, is 141 cm⁻¹.", "The lowest optical vibration's kinetic energy is 100% As, and the highest one's 96% As.", "The remaining notes are on the crystal's structure and ground state.", "In r²SCAN+rVV10, a gap as narrow as this crystal's is often half the real one, or less."]}, "run_times": {"this_property": ["r²SCAN+rVV10 finite-difference Γ-point phonons with their ground state (12 atoms, 80 k-points): 76 s on 16 vCPUs (AMD EPYC).", "r²SCAN DFPT permittivity and Born charges with their ground state (12 atoms, 80 k-points, 252-point k-mesh for the density and further k-points of its own for the field's response): 86 s on 16 vCPUs (AMD EPYC).", "Together these used 43 vCPU-minutes."]}}